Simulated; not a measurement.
{"formula": "CaHfSi2O7", "space_group": "C2", "property": "surface energy and band edges", "of": {"face": "(1 1 0)", "terminations": ["half a plane of O, with O at 1.12 Å, O at 1.30 Å and Hf at 1.43 Å beneath it as cut", "half a plane of O, with O at 0.20 Å and Ca at 0.64 Å beneath it as cut"]}, "method": {"name": "r²SCAN on a slab", "program": "dft"}, "notes": ["The cut leaves half of one plane on each side, and a face that ends in a whole plane can have very different values.", "The cut breaks 9.8 Ca–O (2.27 to 2.64 Å), 5.9 Hf–O (2.07 to 2.12 Å) and 2.0 Si–O (1.63 Å) bonds per nm², for the two new faces together.", "The slab's two sides differ, so its energy and stress are their means, and any pair of numbers is in the order of the terminations.", "The slab is bare and stoichiometric. A learned potential (PET-OMat) chose its cut.", "The values leave out spin–orbit coupling.", "The remaining notes are on the crystal's structure and ground state.", "The gap in r²SCAN is typically 20 to 30% too narrow, by our tests."], "caution": "Some of these results are doubtful; see the notes after them.", "structure": {"cell": {"a": 6.847, "b": 8.626, "c": 4.679, "beta": 101.55}, "sites": [["Ca", "2a", 0, 0, 0], ["Hf", "2a", 0, 0.6081, 0], ["Si", "4c", 0.2127, 0.2841, 0.4188], ["O", "2b", 0, 0.2288, 0.5], ["O", "4c", 0.1249, 0.7915, 0.2793], ["O", "4c", 0.1874, 0.4464, 0.2377], ["O", "4c", 0.2336, 0.6452, 0.7883]], "relaxed_in": "r²SCAN", "starting_structure": "a calculated one from the Open Quantum Materials Database", "slab": {"atoms": 66, "thickness_A": 15.9, "surface_cell": {"a": 5.51, "b": 9.36, "gamma": 97.2}}}, "values": {"mean_surface_energy_J_per_m2": null, "ionisation_energy_eV": null, "electron_affinity_eV": null}, "ground_state": {"method": "r²SCAN", "program": "dft", "energy_above_hull_meV_per_atom": 1, "magnetic_order": "none"}, "notes_on_the_results": {"notes": ["As cut, the slab has an electric field inside, from a polar cut or from charge that passes between its sides, and it wasn't relaxed. Another termination of this face needn't have one. Such a field tilts a slab's levels, and makes its energy depend on its thickness. So its figures are unreliable, and none is given as a value."], "on_the_method": {"known_error": "None applies, since it gives no value."}}, "run_times": {"this_property": ["The learned potential PET-OMat, first guess at the structure, which DFT may not use (11 atoms): 12 s on 4 vCPUs (AMD EPYC).", "The learned potential PET-OMat, screening and relaxations of candidate slabs, 6 runs (at most 128 atoms): from 1.7 min (1 face) to 13 min (13 faces) on 16 vCPUs (AMD EPYC), summing to 26 min.", "r²SCAN single point, 20 runs: from 18 s (66 atoms, 4 k-points, cell with vacuum) to 5.7 min (110 atoms, 40 k-points, cell with vacuum) on 16 vCPUs (AMD EPYC), summing to 27 min.", "r²SCAN single point, 6 runs: from 10 s (11 atoms, 90 k-points) to 28 s (22 atoms, 60 k-points) on 4 vCPUs (AMD EPYC), summing to 99 s.", "r²SCAN relaxation in a fixed cell, 4 runs (6 k-points, cell with vacuum): from 40 s (66 atoms, 7 steps) to 1.8 min (110 atoms, 9 steps) on 16 vCPUs (AMD EPYC), summing to 5.2 min.", "r²SCAN single point with band energies, 2 runs (110 atoms, cell with vacuum): 1.9 min (9 k-points, bands at 16 k-points) and 2.5 min (6 k-points, bands at 17 k-points) on 16 vCPUs (AMD EPYC).", "r²SCAN single point with band energies, 2 runs (11 atoms, bands at 1 k-point): 8 s (48 k-points) and 8 s (54 k-points) on 4 vCPUs (AMD EPYC).", "HSE06 single point with band energies (11 atoms, 48 k-points, bands at 2 k-points): 14 s on 16 vCPUs (AMD EPYC).", "HSE06 single point (66 atoms, 4 k-points, cell with vacuum): 68 s on 16 vCPUs (AMD EPYC).", "Together these used 17 vCPU-hours.", "These runs were for 6 cuts of its faces together."]}}